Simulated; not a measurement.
{"formula": "YAgP2", "space_group": "P4/nmm", "property": "optical response and colour of a metal", "method": {"name": "r²SCAN", "program": "dft", "known_error": "In our tests on 21 metals, its reflectance near 633 nm missed the measured one by 4 percentage points in the median, but by 19 to 28 in copper, TiN and AuAl₂, and in an earlier test by 38 in VN."}, "notes": ["The spectrum is that of independent particles, without local fields or spin–orbit coupling. The free electrons' damping isn't calculated, but taken as 0.1 eV. The transitions between bands are smeared by 0.1 eV, and their lifetimes, which would smooth peaks and dips, are left out.", "A reflectance is a flat surface's at normal incidence, and the colour is that of its mirror reflection in daylight. They and ε are means over polarisations. The film is free-standing and has that mean ε, and the sunlight is AM1.5G. The sphere is far smaller than the wavelength, and a value for a range is a mean over photon energy.", "r²SCAN puts the filled d bands of Ag too high, so any transitions from them begin too low, in a true metal by some tenths of an eV.", "The lowest plasmon is taken as the first energy at which ε₁ rises through zero with an ε₂ under 2, or under 5 if that zero is sharp. The strongest peak of energy loss can lie far higher. Over 8 eV ε₁ often grazes zero, so the plasmon can be many eV wide, and another zero could have counted. Its energy hasn't been tested against measurement."], "structure": {"origin_choice": 2, "cell": {"a": 3.818, "c": 10.317}, "sites": [["Y", "2c", 0.25, 0.25, 0.2803], ["Ag", "2a", 0.75, 0.25, 0], ["P", "2b", 0.75, 0.25, 0.5], ["P", "2c", 0.25, 0.25, 0.817]], "relaxed_in": "r²SCAN", "starting_structure": "a calculated one from the Alexandria database"}, "values": {"unscreened_plasma_energy_of_free_electrons_eV": 4.94, "least_unscreened_plasma_energy_over_polarisations_eV": 1.03, "polarisation_of_plasmon_and_onset": "across c", "lowest_plasmon_eV": 16.64, "interband_onset_eV": null, "reflectance_percent": {"450 nm": 38, "550 nm": 43, "633 nm": 40, "650 nm": 40}, "permittivity_at_633_nm": {"ε1": 5.7, "ε2": 9.6}, "interband_ε2": {"0.5 eV": 15, "0.75 eV": 19, "1 eV": 13, "1.25 eV": 11, "1.5 eV": 9.3, "2 eV": 9.7, "3 eV": 11, "5 eV": 8.6}, "colour_CIELAB": {"L*": 71, "a*": -3, "b*": 4, "C*": 6}, "sunlight_absorbed_by_an_opaque_piece_percent": 48, "daylight_through_a_10_nm_film_percent": 36, "width_of_hyperbolic_range_eV": 1.06, "absorption_of_a_small_sphere_in_water_um2_per_um3": {"400 to 700 nm": 17, "700 to 1350 nm": 7.5}, "mean_interband_ε2_from_800_to_2500_nm": 14}, "ground_state": {"method": "r²SCAN", "program": "dft", "energy_above_hull_meV_per_atom": 135, "magnetic_order": "none"}, "notes_on_the_results": {"notes": ["The free electrons' plasma energy is 4.94 eV (6.0 across c and 1.0 along c). The plasmon is given for light polarised across c, where the crystal conducts best. That polarisation's ε₁ first rises through zero at 1.92 eV, but with an ε₂ of 8.8 that is too damped to count as a plasmon. The lowest zero that is sharp, or has little loss, is the plasmon at 16.64 eV.", "Up to 8 eV, the mean ε₂ of the transitions between bands has a local peak of 13 at 4.5 eV. For light polarised across c, the ε₂ of the transitions between bands is already over 1 at 0.3 eV, the lowest energy that is looked at, so no onset is given. A clear window, in which it stays under 1 just above the plasmon, is looked for only where the plasmon lies under 5 eV.", "Between 0.5 and 5 eV, a small sphere of it in water absorbs with its most prominent peak at 1.81 eV, where its cross-section for each volume is 16 μm² per μm³ and ε is −2.2 + 8.6i for the polarisation that absorbs most. By 5 eV that cross-section has risen further, to 55. The sphere's plasmon needs ε₁ near −3.5 and a small ε₂.", "From 0.31 eV to 1.37 eV the crystal is hyperbolic: ε₁ is negative for one polarisation and positive for another, and in both larger in size than ε₂. The loss matters least at 0.54 eV, where ε is −97 + 42i across c and 18 + 7.9i along c. Its lower end is set by the positive ε₁, and just beyond it ε is 12 + 12i along c. Its upper end is set by the negative ε₁, and just beyond it ε is −11 + 11i across c."]}, "run_times": {"this_property": ["r²SCAN single point with independent-particle optics (8 atoms, 384 k-points, 192-point k-mesh for the optics, 97 bands, k·p interpolation between the k-points): 69 s on 4 vCPUs (Intel Xeon)."]}}